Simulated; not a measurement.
{"title": "Br* + H* → HBr(g), at neighbouring atoms of two dimers in one row (Ge–Br and Ge–H) on Ge(001)-2×1", "sort": "recombinative desorption", "process": "epitaxy on Ge from the vapour, or its doping, pretreatment or contamination", "equation": "Br* + H* → HBr(g)", "surface": "Ge(001)-2×1: rows of dimers, eight to a cell. It is clean but for the reacting site. The site is neighbouring atoms of two dimers in one row (Ge and Ge), of which the first bears Br and the second H. In the equation, * marks a group on the surface.", "series": [{"series": "recombinative desorption, as the reaction changes (crystal: Ge; face: (001)-2×1; cover of the other sites: none; site: neighbouring atoms of two dimers in one row)", "what_changes": "the reaction", "here": "Br* + H* → HBr(g), at neighbouring atoms of two dimers in one row (Ge–Br and Ge–H)"}, {"series": "recombinative desorption, as the crystal changes (reaction: Br* + H* → HBr(g); face: (001)-2×1; cover of the other sites: none; site: neighbouring atoms of two dimers in one row)", "what_changes": "the crystal", "here": "Ge, at neighbouring atoms of two dimers in one row (Ge–Br and Ge–H)"}, {"series": "recombinative desorption, as the site changes (reaction: Br* + H* → HBr(g); crystal: Ge; face: (001)-2×1; cover of the other sites: none)", "what_changes": "the site", "here": "at neighbouring atoms of two dimers in one row (Ge–Br and Ge–H)"}, {"series": "recombinative desorption, as the cover of the other sites changes (reaction: Br* + H* → HBr(g); crystal: Ge; face: (001)-2×1; at neighbouring atoms of two dimers in one row (Ge–Br and Ge–H))", "what_changes": "the cover of the other sites", "here": "none"}, {"series": "recombinative desorption, as the site's atoms change (reaction: Br* + H* → HBr(g); crystal: Ge; face: (001)-2×1; cover of the other sites: none; site: neighbouring atoms of two dimers in one row)", "what_changes": "the site's atoms", "here": "at neighbouring atoms of two dimers in one row (Ge–Br and Ge–H)"}], "method": {"slab": "The slab has 7 atomic layers, and was built at the bulk's r²SCAN+rVV10 lattice constants. Its lowest two layers are held, as is the underside's ending of H. The top's reconstruction and cover were chosen, and weren't tested against others. For this record DFT relaxed all but the 64 held atoms of the slab's 146 (Ge₁₁₂H₃₃Br), in a periodic cell of 16.00 by 16.00 Å at 90° (2.56 nm²) that is 25 Å high.", "dft": "Plane-wave PAW DFT in our DFT code, with a cutoff of 510 eV (around which the plane waves fade out), the single k-point (0.25, 0.25), Gaussian smearing of 0.02 eV and a dipole correction. Each gas is one molecule in a box, at the same cutoff. Structures were converged on r²SCAN+rVV10's own forces, to 0.03 eV/Å unless a doubt says otherwise, by our optimiser, in which a learned potential only chooses the next point. Each energy is then a single point with a search for lower electronic states, magnetic ones included. The values in HSE06-D3(BJ), rev-vdW-DF2 and RPBE are such single points on r²SCAN+rVV10's structures, and not those methods' own minima or saddles. RPBE has no dispersion term, so can put a state that dispersion binds, as it does a large adsorbed molecule, far too high.", "search": "Paths were searched with the potential PET-MAD (PET-MAD-S 1.6, learned from r²SCAN without spin), with D3(BJ) added. From 1 choice of reacting atoms it relaxed 80 poses with the bonds half made, tried to climb from 1 of them to saddles, and drove the bonds from 10 other starts, and found 10 paths, repeats included. One of the lowest paths was then tried in DFT. A lower path, or another reaction altogether, may exist.", "zero_point_terms": "They are harmonic, from the vibrations of 9 atoms at and around the reacting bonds, with all the others held. Each is for r²SCAN+rVV10's own states, and needn't suit a method whose value is between others."}, "known_errors": ["This sort of step missed our check against measurements. Against 6 measured barriers to the desorption of H₂ from Si, Ge and diamond, and of HCl and HBr from Ge, with zero-point terms added and the lowest of our mechanisms for each, r²SCAN+rVV10 was off by 0.33 eV on average (15% of their mean size), and too high in 4. On the same structures the error was 0.34 eV (15%) in HSE06-D3(BJ), 0.43 eV (19%) in rev-vdW-DF2, 0.49 eV (21%) in RPBE. Of 8 differences over 0.3 eV between those cases, r²SCAN+rVV10 had the right sign in 8, and was off by 0.63 eV (39%) on average. Most of the references rest on desorption peaks with an assumed prefactor, and are uncertain by about 15%. The largest misses, on diamond, are each for one mechanism. ", "In 94 random steps of this kind, a second search with two to four times the tries found a path more than 0.1 eV lower, or one with no barrier, in 6, where barriers averaged 1.0 eV. Six slower ones hadn't ended, and neither search can find a mechanism that wasn't among its routes.", "On our structures, mostly of non-metals, VASP's single points repeated 133 of r²SCAN+rVV10's barriers to 0.008 eV on average (1% of their mean size), and 159 reaction energies to 0.012 eV (1%). A finer k-mesh moved such values by under 0.01 eV on average (under 1%), and by 0.17 eV at most.", "Energies are electronic ones, extrapolated to no smearing, with no zero-point, thermal or entropy terms and no spin–orbit coupling. They hold for this slab and coverage, and the slab's size wasn't varied for this case."], "reacting_bonds": {"site_and_mechanism": "the two groups join and leave", "bonds_to_form": ["Br146–H145"], "bonds_to_break": ["Ge15–H145"], "bonds_free_to_break_or_stay": ["Ge11–Br146"]}, "outcome": "No saddle was found. The atoms were dragged into the product's bonding, and fell out of it when they were let go. So as far as it was followed, the step needs only the rise to the products apart. The rest of the way to the gas wasn't calculated.", "values": [{"quantity": "rise with no saddle", "definition": "The energy of the products apart less that of the surface before the step. r²SCAN+rVV10 found no saddle on the way. The other methods didn't test for one.", "eV": {"r²SCAN+rVV10": 1.97, "HSE06-D3(BJ)": 1.94, "rev-vdW-DF2": 1.64, "RPBE": 1.29}, "agreement": "The slab's 3 methods with dispersion span 0.33 eV, or 17% of r²SCAN+rVV10's value.", "zero_point_term_to_add_eV": {"r²SCAN+rVV10": -0.06}}, {"quantity": "reaction energy", "definition": "The energy of the products apart less that of the surface before the step. It's negative where the step releases energy. The surface after is the lowest of 3 relaxed forms.", "eV": {"r²SCAN+rVV10": 1.97, "HSE06-D3(BJ)": 1.94, "rev-vdW-DF2": 1.64, "RPBE": 1.29}, "agreement": "The slab's 3 methods with dispersion agree on the sign, and span 0.33 eV, or 17% of r²SCAN+rVV10's value. RPBE, without dispersion, has the same sign as r²SCAN+rVV10.", "zero_point_term_to_add_eV": {"r²SCAN+rVV10": -0.06}}], "states": {"about": "All of these are r²SCAN+rVV10's, unless a key names another method. An atom's number is its place in the cell, and a bonded neighbour is any atom within about 1.3 times the sum of the covalent radii, which at a saddle can be a mere contact. Energies count from the surface before the step, with any arriving gas far away. Stiff vibrations are the harmonic ones above 1300 cm⁻¹, of the atoms around the reacting bonds alone. Bader's charges are left out where their basins were doubtful, and on a slab with covalent bonds between like atoms, where their signs can mislead. Löwdin's are on another scale, and are too positive by the electrons that their orbitals miss, as their mean shows. A slab's gap and edges are those of the whole thin slab at its k-points, surface states and underside included, so they aren't the material's own. Those points omit Γ, so they can overstate even the slab's gap, and serve only to compare states. Where a molecule has no bound empty level, its LUMO is a state of its box. The dipole is the whole cell's, and is positive where its positive end is on top.", "in_order": [{"state": "the surface before the step", "is": "a minimum", "energy_eV": 0.0, "lengths_Å": {"Br146–H145": 4.1, "Ge15–H145": 1.53, "Ge11–Br146": 2.37}, "stiff_vibrations_per_cm": [2068], "bonded_neighbours_Å": {"Ge11": "Br146 2.37, Ge27 2.46, Ge23 2.47, Ge12 2.59", "Ge15": "H145 1.53, Ge27 2.45, Ge31 2.45, Ge16 2.50", "H145": "Ge15 1.53", "Br146": "Ge11 2.37"}, "loewdin_charges_e": {"Ge11": 0.22, "Ge15": 0.11, "H145": 0.0, "Br146": -0.24, "mean of all atoms": 0.03}, "gap_eV": {"r²SCAN+rVV10": 0.74, "HSE06-D3(BJ)": 1.08}, "band_edges_from_the_vacuum_eV": {"r²SCAN+rVV10": {"highest_filled": -5.29, "lowest_empty": -4.55}, "HSE06-D3(BJ)": {"highest_filled": -5.39, "lowest_empty": -4.31}}, "dipole_e_Å": -0.31}, {"state": "the path's start", "is": "a minimum", "energy_eV": 0.0, "lengths_Å": {"Br146–H145": 4.11, "Ge15–H145": 1.53, "Ge11–Br146": 2.37}}, {"state": "the path's end", "is": "no minimum, but the point to which the atoms were dragged", "energy_eV": 1.77, "lengths_Å": {"Br146–H145": 1.42, "Ge15–H145": 3.21, "Ge11–Br146": 4.22}}, {"state": "the surface after the step", "is": "a minimum", "bonded_neighbours_Å": {"Ge11": "Ge27 2.44, Ge23 2.44, Ge12 2.53", "Ge15": "Ge27 2.53, Ge31 2.53, Ge16 2.53"}, "loewdin_charges_e": {"Ge11": 0.2, "Ge15": -0.09, "mean of all atoms": 0.03}, "gap_eV": {"r²SCAN+rVV10": 0.72, "HSE06-D3(BJ)": 1.07}, "band_edges_from_the_vacuum_eV": {"r²SCAN+rVV10": {"highest_filled": -5.14, "lowest_empty": -4.41}, "HSE06-D3(BJ)": {"highest_filled": -5.23, "lowest_empty": -4.15}}, "dipole_e_Å": -0.1}, {"state": "the leaving gas", "is": "a molecule of HBr", "lengths_Å": {"Br146–H145": 1.42}, "stiff_vibrations_per_cm": [2637], "bonded_neighbours_Å": {"H145": "Br146 1.42", "Br146": "H145 1.42"}, "loewdin_charges_e": {"H145": 0.22, "Br146": -0.14, "mean of all atoms": 0.04}, "homo_lumo_gap_eV": {"r²SCAN+rVV10": 6.8, "HSE06-D3(BJ)": 7.32}}]}, "structures": {"about": "Positions in Å of the reacting groups and the atoms that hold them, with the vacuum along +z. The slab is periodic in its plane, so two bonded atoms may be printed a cell apart. The minima and saddles are r²SCAN+rVV10's.", "the path's start": "Ge11 8.84 7.97 15.31; Ge12 11.37 7.99 15.80; Ge15 8.73 11.99 15.27; Ge16 11.20 11.98 14.88; Ge23 8.11 5.92 14.13; Ge27 8.07 9.95 14.07; Ge31 8.06 14.01 14.06; H145 8.40 12.03 16.77; Br146 7.71 8.03 17.39", "the surface after the step": "Ge11 8.99 8.00 14.91; Ge12 11.38 8.00 15.74; Ge15 8.62 12.00 15.74; Ge16 11.01 12.00 14.91; Ge23 8.09 5.87 14.13; Ge27 8.09 10.13 14.13; Ge31 8.09 13.87 14.12"}, "run_times": ["relaxations with the learned potential PET-MAD and D3(BJ) (146 atoms): 36 s on 8 vCPUs (AMD EPYC).", "r²SCAN+rVV10 relaxation in our DFT code, with the learned potential PET-MAD choosing the steps, 9 runs (144 to 148 atoms): 72 to 378 s each on 16 vCPUs (AMD EPYC).", "r²SCAN+rVV10 single point in our DFT code, with a search for lower electronic states, 10 runs (144 to 146 atoms): 188 to 540 s each on 16 vCPUs (AMD EPYC).", "search for the step's paths with the learned potential PET-MAD and D3(BJ) (146 atoms): 600 s on 16 vCPUs (Intel Xeon).", "r²SCAN+rVV10 search for saddles and their ends in our DFT code, with the learned potential PET-MAD choosing the steps (146 atoms): 4,455 s on 16 vCPUs (AMD EPYC).", "r²SCAN+rVV10 relaxation of a molecule in our DFT code, with the learned potential PET-MAD choosing the steps (2 atoms): 15 s on 8 vCPUs (AMD EPYC).", "r²SCAN+rVV10 single point of a molecule in our DFT code, with a search for lower electronic states (2 atoms): 14 s on 8 vCPUs (AMD EPYC).", "rev-vdW-DF2 single point of a molecule in our DFT code, with a search for lower electronic states (2 atoms): 13 s on 8 vCPUs (AMD EPYC).", "RPBE single point of a molecule in our DFT code, with a search for lower electronic states (2 atoms): 7 s on 8 vCPUs (AMD EPYC).", "HSE06-D3(BJ) single point of a molecule in our DFT code, with a search for lower electronic states (2 atoms): 14 s on 8 vCPUs (AMD EPYC).", "rev-vdW-DF2 single point in our DFT code, with a search for lower electronic states, 2 runs (144 to 146 atoms): 129 to 151 s each on 16 vCPUs (AMD EPYC).", "RPBE single point in our DFT code, with a search for lower electronic states, 2 runs (144 to 146 atoms): 120 to 130 s each on 16 vCPUs (AMD EPYC).", "HSE06-D3(BJ) single point in our DFT code, with a search for lower electronic states, 2 runs (144 to 146 atoms): 38 s each on one H200.", "r²SCAN+rVV10 force constants by finite differences in our DFT code, 2 runs (144 to 146 atoms): 898 to 1,033 s each on 16 vCPUs (AMD EPYC).", "r²SCAN+rVV10 force constants by finite differences in our DFT code (2 atoms): 26 s on 8 vCPUs (AMD EPYC)."]}